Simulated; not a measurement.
{"material": "amorphous SiO₂/largely crystalline HfO₂ with an oxide layer of 50% Ge and 50% In", "family": "dipole layers between amorphous silica and largely crystalline hafnia", "design": {"dopant": "In", "codopant": "Ge", "share": 50}, "added_cations_1e14_per_cm2": {"Ge": 3.63, "In": 3.63}, "method": "Learned potentials made this structure. NEP89 quenched the two films, and PET-MAD relaxed them, and then, with every mass set to 25 u, melted the middle of the stack at 5000 K, held it at 3200 K for 4.5 ps, cooled it to 1400 K in 9 ps and then to 100 K, and relaxed it. r²SCAN at 500 eV (PAW, Γ point, dipole correction) then relaxed it for up to 12 steps, towards 0.12 eV/Å. Atoms tagged 0 stayed where the potentials put them, and those tagged 2 moved as one body. The undoped stacks' and crystalline oxides' values were calculated beforehand in the DFT code, with the same PAW files. A threshold shift is the vacuum step of a blank, which is the same stack with a layer of HfO₂, less this stack's.", "check_against_measurements": "This method missed its check: for six elements, differences between mean shifts were 0.32 V off, where 0.25 was allowed and predicting no change gives 0.44. That supports a large change's direction, and not its size. The other quantities are unchecked. No measured shift was compared for Ge. No measured shift was compared for In.", "limits": "There is no silicon channel, gate metal or fixed charge, and the layer was put at the interface by hand. The potentials have no explicit long-range electrostatics. PET-MAD's energies favour large dipoles more than r²SCAN's do, so it probably exaggerates differences between layers. The slab's free faces can set its gap. The melt's height is fixed by an assumed volume for each oxide, which the added thickness mostly repeats.", "note": "This is one small glass. Its step scatters from glass to glass by 0.6 to 1.2 V, depending on the layer, so only the mean of many is a prediction. A state's shares are as the DFT code divides it among the atoms, and another division would give other shares.", "zero_of_the_shifts": "The blank only adds HfO₂ to HfO₂, which should shift nothing, yet its vacuum step lies 0.26 ± 0.05 V from that of the stack with no layer, for an unknown cause. So the zero of these shifts is unsure by about that much, and those from the blank were mostly more negative than the measured ones. This layer's mean shift is negative from the blank and positive from the stack with no layer, so the calculation doesn't show which way it moves a threshold.", "threshold_shift_of_all_cells_V": {"mean": -0.031, "standard_error": 0.067, "cells": 126, "mean_from_the_stack_with_no_layer": 0.234}, "r2SCAN": {"vacuum_step_hafnia_less_silica_eV": -2.139, "slab_gap_eV": 3.207, "highest_filled_state_shares": {"Si": 0.02, "O": 0.95, "Hf": 0.02, "In": 0.01, "Ge": 0.0}, "lowest_empty_state_shares": {"Si": 0.01, "O": 0.57, "Hf": 0.14, "In": 0.22, "Ge": 0.05}, "threshold_shift_V": 0.306, "largest_force_left_eV_per_angstrom": 0.098, "dopants": {"Ge": {"effective_coordination_number": 4.17, "oxygen_bond_angstrom": 1.784, "share_of_its_oxygens_on_Si": 0.07, "share_of_its_oxygens_on_Hf": 0.67}, "In": {"effective_coordination_number": 4.75, "oxygen_bond_angstrom": 2.129, "share_of_its_oxygens_on_Si": 0.42, "share_of_its_oxygens_on_Hf": 0.68}}, "Si_O_Si_bridges": 42, "oxygens_on_one_Si": 12, "O_O_bonds": 0}, "structure_from_the_learned_potentials": {"cell_angstrom": [10.5, 10.5, 29.0], "elements": "Si O O O O Si O Si O O O O O O O O Si O O O O Si Si O Si Si Si Si O O O O O O O O O Si O O O Si Si O O O Si O Si Si Si Si O O Si O O O O O O O Si Si O O Si Si O Si O O Hf O O O Hf O O Hf O Hf Hf Hf O O O Hf Hf Hf O O O O O O O O O O O Hf O Hf Hf O O O Hf Hf O Hf O Hf O O O O O Hf Hf O O O O O Hf O O O O Hf Hf O Hf O O O O O O O Hf Hf O O O O O O O O In Ge In O O O O Ge In In Ge O Ge O", "tags": "1111100110011010000000000111011101111111110010011001101101101011000000012121111111212112121212121221222211211111112122222122211122122111222212221111111111111111111111", "positions_angstrom": [[1.535, 9.372, 11.297], [6.477, 4.503, 11.745], [8.34, 9.456, 13.085], [1.454, 7.8, 11.007], [4.022, 0.292, 10.194], [8.188, 0.898, 6.823], [1.486, 5.811, 5.174], [3.787, 0.487, 11.787], [0.351, 5.696, 12.262], [5.612, 6.841, 7.17], [10.018, 4.666, 8.433], [8.678, 3.572, 10.516], [10.011, 4.523, 14.601], [2.063, 1.444, 7.794], [8.713, 9.173, 10.46], [3.98, 1.221, 5.845], [5.26, 0.381, 6.416], [0.76, 6.857, 7.489], [5.217, 0.581, 8.016], [10.128, 4.132, 5.927], [8.543, 2.496, 7.149], [6.962, 6.324, 7.969], [1.515, 7.2, 6.083], [6.756, 0.891, 6.011], [4.861, 9.972, 9.124], [1.563, 6.225, 11.289], [9.744, 2.36, 10.839], [8.118, 9.653, 14.742], [9.312, 0.175, 5.848], [2.839, 1.754, 12.141], [8.442, 6.179, 11.211], [2.912, 5.893, 12.161], [3.102, 7.544, 6.297], [0.2, 9.781, 12.127], [7.564, 2.838, 13.434], [2.86, 9.686, 12.173], [6.24, 9.392, 9.753], [1.629, 2.41, 13.021], [1.514, 10.229, 9.929], [10.446, 1.731, 9.448], [6.803, 5.394, 9.325], [6.647, 4.156, 13.337], [1.259, 4.335, 5.887], [4.125, 8.691, 8.431], [1.532, 5.561, 9.816], [7.865, 5.227, 7.103], [2.407, 1.551, 6.163], [9.703, 7.122, 14.226], [0.13, 5.834, 13.865], [0.943, 5.465, 8.31], [9.067, 4.085, 7.182], [7.724, 9.162, 9.153], [7.198, 0.378, 15.067], [0.387, 9.993, 7.713], [9.157, 10.055, 11.754], [7.584, 8.243, 15.39], [1.448, 0.438, 5.468], [8.877, 1.11, 11.48], [2.305, 3.788, 13.631], [7.754, 7.709, 8.402], [0.423, 2.726, 11.922], [8.077, 10.421, 8.168], [7.643, 4.889, 10.662], [2.806, 5.33, 13.692], [0.643, 8.482, 5.53], [5.111, 9.277, 6.091], [0.287, 9.986, 6.09], [4.492, 8.036, 6.975], [2.027, 2.975, 5.43], [0.948, 0.635, 8.714], [1.867, 4.512, 7.39], [4.079, 5.66, 14.651], [8.391, 9.75, 22.288], [5.898, 2.524, 16.634], [4.51, 9.743, 23.774], [5.88, 2.759, 19.25], [9.795, 0.854, 19.542], [2.878, 0.019, 16.992], [3.414, 2.56, 20.05], [7.115, 9.747, 18.532], [8.579, 8.282, 17.984], [4.581, 7.984, 19.67], [0.556, 0.989, 23.385], [5.649, 7.125, 15.002], [7.276, 1.001, 22.005], [8.531, 9.752, 20.093], [9.175, 2.73, 20.159], [5.808, 0.996, 23.398], [7.239, 6.348, 18.146], [3.148, 6.234, 22.294], [5.958, 7.828, 13.258], [1.702, 9.736, 23.812], [8.568, 6.34, 19.969], [4.511, 6.238, 23.776], [5.8, 6.037, 19.618], [1.703, 6.234, 23.812], [3.099, 7.762, 18.154], [6.956, 6.25, 23.826], [1.706, 2.735, 23.812], [0.599, 6.403, 20.159], [4.561, 4.494, 21.81], [0.559, 7.987, 23.389], [4.557, 0.991, 21.813], [0.558, 4.486, 23.388], [1.883, 6.021, 18.705], [0.496, 9.748, 19.582], [4.514, 2.746, 23.767], [1.273, 8.804, 15.97], [6.068, 1.534, 13.917], [10.014, 8.049, 19.627], [4.475, 0.842, 14.921], [4.624, 0.87, 19.784], [3.276, 2.544, 16.687], [9.761, 4.591, 19.666], [9.804, 1.001, 21.801], [3.494, 4.71, 18.059], [9.808, 7.995, 21.805], [4.561, 7.986, 21.816], [9.761, 9.75, 23.759], [5.807, 4.496, 23.4], [8.394, 6.25, 22.294], [5.968, 5.747, 16.693], [7.279, 7.998, 22.008], [6.956, 2.747, 23.82], [6.953, 9.747, 23.817], [8.453, 3.002, 16.412], [4.686, 4.388, 19.689], [5.999, 8.078, 18.181], [2.03, 0.986, 21.997], [9.762, 6.244, 23.767], [1.27, 4.156, 19.596], [8.392, 2.75, 22.289], [3.147, 9.737, 22.295], [5.95, 9.773, 20.113], [9.796, 7.831, 16.243], [9.534, 9.81, 15.562], [9.805, 4.498, 21.804], [2.034, 7.985, 22.004], [7.278, 4.503, 22.01], [2.03, 4.486, 21.999], [3.343, 6.268, 20.186], [9.764, 2.746, 23.761], [5.809, 7.994, 23.403], [3.146, 2.738, 22.29], [5.268, 0.647, 12.377], [5.294, 0.326, 17.896], [0.436, 7.26, 17.841], [0.198, 4.447, 17.515], [3.446, 9.759, 20.124], [8.76, 6.044, 16.639], [1.605, 6.131, 14.496], [5.29, 3.492, 14.053], [4.661, 4.172, 16.085], [2.895, 8.748, 16.677], [7.817, 7.14, 12.841], [8.002, 1.125, 18.318], [7.87, 4.335, 18.52], [1.104, 1.52, 14.254], [7.026, 5.533, 14.118], [4.36, 1.115, 16.578], [0.881, 0.458, 15.94], [1.9, 2.87, 18.184], [9.422, 4.423, 16.259], [0.436, 1.4, 17.851], [7.271, 2.745, 17.814], [4.238, 8.33, 15.697]]}, "structure_after_r2SCAN": {"cell_angstrom": [10.5, 10.5, 29.0], "elements": "Si O O O O Si O Si O O O O O O O O Si O O O O Si Si O Si Si Si Si O O O O O O O O O Si O O O Si Si O O O Si O Si Si Si Si O O Si O O O O O O O Si Si O O Si Si O Si O O Hf O O O Hf O O Hf O Hf Hf Hf O O O Hf Hf Hf O O O O O O O O O O O Hf O Hf Hf O O O Hf Hf O Hf O Hf O O O O O Hf Hf O O O O O Hf O O O O Hf Hf O Hf O O O O O O O Hf Hf O O O O O O O O In Ge In O O O O Ge In In Ge O Ge O", "tags": "1111100110011010000000000111011101111111110010011001101101101011000000012121111111212112121212121221222211211111112122222122211122122111222212221111111111111111111111", "positions_angstrom": [[1.453, 9.41, 11.34], [6.295, 4.392, 11.551], [8.115, 9.535, 12.955], [1.391, 7.861, 10.951], [3.958, 0.235, 10.178], [8.188, 0.898, 6.823], [1.486, 5.811, 5.174], [3.716, 0.51, 11.755], [0.261, 5.694, 12.024], [5.612, 6.841, 7.17], [10.018, 4.666, 8.433], [8.549, 3.507, 10.369], [9.736, 4.485, 14.249], [2.063, 1.444, 7.794], [8.707, 9.121, 10.434], [3.98, 1.221, 5.845], [5.26, 0.381, 6.416], [0.76, 6.857, 7.489], [5.217, 0.581, 8.016], [10.128, 4.132, 5.927], [8.543, 2.496, 7.149], [6.962, 6.324, 7.969], [1.515, 7.2, 6.083], [6.756, 0.891, 6.011], [4.861, 9.972, 9.124], [1.524, 6.29, 11.186], [9.663, 2.35, 10.693], [7.832, 9.627, 14.586], [9.312, 0.175, 5.848], [2.738, 1.782, 12.024], [8.328, 6.052, 11.169], [2.817, 5.953, 12.114], [3.102, 7.544, 6.297], [0.094, 9.751, 12.179], [7.364, 2.864, 13.363], [2.775, 9.733, 12.214], [6.243, 9.403, 9.759], [1.498, 2.426, 12.86], [1.427, 10.303, 10.0], [10.384, 1.739, 9.33], [6.699, 5.378, 9.263], [6.412, 4.149, 13.151], [1.259, 4.335, 5.887], [4.125, 8.691, 8.431], [1.615, 5.596, 9.753], [7.865, 5.227, 7.103], [2.407, 1.551, 6.163], [9.448, 7.101, 13.913], [-0.117, 5.812, 13.581], [0.943, 5.465, 8.31], [9.067, 4.085, 7.182], [7.714, 9.163, 9.131], [6.862, 0.262, 15.061], [0.387, 9.993, 7.713], [9.081, 10.059, 11.705], [7.345, 8.167, 15.14], [1.448, 0.438, 5.468], [8.837, 1.1, 11.372], [2.127, 3.796, 13.527], [7.754, 7.709, 8.402], [0.329, 2.777, 11.753], [8.077, 10.421, 8.168], [7.52, 4.799, 10.558], [2.566, 5.346, 13.594], [0.643, 8.482, 5.53], [5.111, 9.277, 6.091], [0.287, 9.986, 6.09], [4.492, 8.036, 6.975], [2.027, 2.975, 5.43], [0.948, 0.635, 8.714], [1.867, 4.512, 7.39], [3.802, 5.695, 14.568], [8.1, 9.694, 21.921], [5.703, 2.456, 16.211], [4.219, 9.687, 23.408], [5.587, 2.742, 18.824], [9.492, 0.803, 19.199], [2.536, -0.071, 16.686], [3.138, 2.52, 19.718], [6.827, 9.695, 18.16], [8.302, 8.207, 17.663], [4.303, 7.922, 19.297], [0.265, 0.933, 23.018], [5.397, 7.116, 14.748], [6.985, 0.945, 21.638], [8.232, 9.69, 19.732], [8.886, 2.675, 19.812], [5.517, 0.94, 23.032], [6.988, 6.297, 17.832], [2.857, 6.178, 21.927], [5.704, 7.847, 13.008], [1.41, 9.68, 23.446], [8.289, 6.279, 19.64], [4.219, 6.182, 23.409], [5.516, 5.988, 19.278], [1.412, 6.178, 23.446], [2.833, 7.69, 17.778], [6.664, 6.194, 23.46], [1.414, 2.679, 23.445], [0.313, 6.34, 19.812], [4.269, 4.438, 21.444], [0.267, 7.931, 23.023], [4.265, 0.935, 21.446], [0.266, 4.43, 23.022], [1.594, 5.971, 18.357], [0.2, 9.698, 19.254], [4.222, 2.69, 23.401], [0.995, 8.726, 15.579], [5.897, 1.585, 13.906], [9.73, 8.002, 19.288], [4.128, 0.836, 14.584], [4.303, 0.807, 19.417], [3.062, 2.471, 16.479], [9.485, 4.532, 19.325], [9.512, 0.945, 21.434], [3.202, 4.684, 17.713], [9.517, 7.939, 21.439], [4.27, 7.93, 21.449], [9.47, 9.694, 23.392], [5.516, 4.44, 23.034], [8.102, 6.194, 21.927], [5.737, 5.68, 16.413], [6.987, 7.942, 21.641], [6.665, 2.691, 23.454], [6.662, 9.691, 23.451], [8.285, 2.906, 16.117], [4.4, 4.336, 19.33], [5.719, 8.022, 17.817], [1.738, 0.93, 21.63], [9.471, 6.188, 23.4], [0.975, 4.092, 19.266], [8.1, 2.694, 21.923], [2.855, 9.681, 21.929], [5.654, 9.731, 19.735], [9.543, 7.761, 15.936], [9.246, 9.776, 15.399], [9.514, 4.442, 21.438], [1.743, 7.929, 21.637], [6.987, 4.447, 21.643], [1.739, 4.43, 21.632], [3.056, 6.22, 19.829], [9.473, 2.69, 23.394], [5.518, 7.938, 23.036], [2.855, 2.682, 21.924], [5.213, 0.728, 12.296], [4.982, 0.26, 17.536], [0.183, 7.23, 17.512], [-0.002, 4.408, 17.132], [3.149, 9.696, 19.76], [8.524, 5.968, 16.324], [1.304, 6.102, 14.345], [5.027, 3.52, 13.817], [4.408, 4.114, 15.845], [2.596, 8.668, 16.307], [7.567, 7.172, 12.612], [7.703, 1.074, 17.992], [7.619, 4.277, 18.169], [0.899, 1.545, 14.063], [6.752, 5.557, 13.877], [3.989, 0.98, 16.248], [0.575, 0.387, 15.653], [1.566, 2.845, 17.807], [9.186, 4.36, 15.913], [0.134, 1.351, 17.542], [7.019, 2.693, 17.447], [3.991, 8.382, 15.362]]}, "run_times": ["melt and quench of 2 cells with the learned potential PET-MAD, 64 runs (166 atoms): 2,093 to 8,731 s each on 4 vCPUs (AMD EPYC, Intel Xeon).", "r²SCAN relaxation, 128 runs (166 atoms): 123 to 1,197 s each on 16 vCPUs (AMD EPYC, Intel Xeon).", "HSE06 single point, 4 runs (166 atoms): 577 to 977 s each on 16 vCPUs (AMD EPYC, Intel Xeon)."]}